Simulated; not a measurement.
{"formula": "Mg2FeGe2", "space_group": "C2/m", "property": "plasma frequency and Fermi velocity", "method": {"name": "r²SCAN", "program": "The DFT code and BoltzTraP2 26.3.1", "known_error": "In our tests on 28 metals, its plasma frequencies missed the measured ones by 13% in the median and were mostly too high, most of all in the magnets Fe and FeSn, at 1.7 and 2.6 times the measured."}, "notes": ["BoltzTraP2 interpolated the bands from 2354 irreducible k-points. The sums over the Fermi surface are at 300 K, without spin–orbit coupling, averaged over magnetic domains. The plasma frequency is Drude's, unscreened. All electrons are taken to have one mean free path λ, which isn't calculated. Correlations that make electrons heavier are left out.", "These are the figures of the magnetic order that is given, and can change much with that order.", "The remaining notes are on the crystal's structure and ground state.", "r²SCAN puts the magnetic metals Cr, Fe and Co too low in energy beside many of their compounds, so one that has been made can seem unstable, most of all where that element is among its competing phases.", "r²SCAN can give a metal moments that are too large, or that the real one lacks, and can choose the wrong order."], "caution": "The crystal's structure or ground state is in some doubt; see the notes after the results.", "values": {"plasma_frequency_eV": 1.97, "rms_fermi_velocity_1e5_m_per_s": 2.96, "resistivity_times_mean_free_path_1e-16_ohm_m2": 40.4, "lowest_plasma_frequency_eV": 1.88, "highest_plasma_frequency_eV": 2.07, "resistivity_times_mean_free_path_along_best_axis_1e-16_ohm_m2": 37.7, "resistivity_times_mean_free_path_along_worst_axis_1e-16_ohm_m2": 43.7}, "structure": {"cell": {"a": 9.952, "b": 4.158, "c": 9.634, "beta": 118.61}, "sites": [["Mg", "4i", 0.0001, 0, 0.171], ["Mg", "4i", 0.1861, 0, 0.6015], ["Fe", "4i", 0.2784, 0, 0.1354], ["Ge", "4i", 0.3499, 0, 0.9271], ["Ge", "4i", 0.4795, 0, 0.6224]], "relaxed_in": "r²SCAN", "starting_structure": "a calculated one from the Alexandria database"}, "ground_state": {"method": "r²SCAN", "program": "dft", "energy_above_hull_meV_per_atom": 125, "magnetic_order": "antiferromagnetic"}, "notes_on_the_results": {"notes": ["The plasma frequency is 2.07 eV along b, 1.94 at 5° from the normal to the ab plane and 1.88 at 5° from a, with a root mean square of 1.97. On their own k-mesh, these sums have 0.30 states per eV and atom at the Fermi level.", "The resistivity times λ is 37.7 × 10⁻¹⁶ Ω m² along b, 40.3 at 14° from the normal to the bc plane and 43.7 at 14° from c, with a harmonic mean of 40.4.", "The remaining notes are on the crystal's structure and ground state.", "In its magnetic order, a distortion strains the crystal by up to 0.5% and shifts atoms by up to 0.03 Å, which is averaged out in the structure that is given."]}, "run_times": {"this_property": ["r²SCAN single point with band energies, 11 runs (20 atoms, 270 k-points, spin-polarised): from 78 s (bands at 122 k-points) to 3.5 min (bands at 588 k-points) on 16 vCPUs, summing to 26 min.", "BoltzTraP2, band interpolation and Boltzmann transport, 4 runs (20 atoms): from 3 s (14 bands, 122 irreducible k-points) to 26 s (16 bands, 2,354 irreducible k-points) on 4 vCPUs (Intel Xeon), summing to 39 s.", "Together these used 6.9 vCPU-hours."]}}